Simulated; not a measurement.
{"property": "core-level binding energies and their shifts (XPS)", "surface": "dried amorphous SiO₂, with strained, exposed Si and 1.4 free OH per nm²", "species": "SiH2(NHtBu)2 (bis(tert-butylamino)silane), adsorbed whole. 1 of its N is bonded to 1 Si of the surface. It donates 1 hydrogen bond and accepts 1 hydrogen bond.", "structure_from": "r²SCAN+rVV10 in our DFT code relaxed it, after a search with a learned potential. It's the lowest structure found in which the adsorbate stays whole, and its reactions, which may lead lower, weren't searched for.", "series": ["Core levels after adsorption of the disubstituted silanes, SiH2X2, on dried amorphous SiO₂, with strained, exposed Si and 1.4 free OH per nm², changing the group X", "Core levels after adsorption of SiH2(NHtBu)2 on amorphous SiO₂, changing how the surface is ended"], "slab": "The slab was cut from a glass that the learned potential PET-MAD-S 1.6 quenched from the melt, and that r²SCAN+rVV10 relaxed to zero stress. Its lower part is held, and the cut bonds there are capped with H or OH. That potential chose which silanols to condense, and annealed the top, and r²SCAN+rVV10 then chose among several forms. Here its cell has 58 O, 30 Si, 30 H, 8 C and 2 N in all, on 1.45 nm², which makes 0.69 of the added species per nm². This is one patch of 1.5 nm² of one glass, whose sites differ from each other and from other patches'. It has strained small rings, and hollows about 5 Å deep. Its two silanols are a vicinal pair, with no hydrogen bond. One top Si is strongly flattened, and may be unusually reactive. The clean face is metastable, as a rearranged form of a slab of 95 atoms lies about 2.4 eV lower in r²SCAN+rVV10.", "definition": "A binding energy is the energy that takes one electron out of that atom's core shell, with the other electrons relaxed and the nuclei held, as in the main line of an X-ray photoelectron spectrum (XPS). It counts from the clean face's vacuum level, with the substrate's own lines held where they are on the clean face, as spectra are aligned in practice. A measured spectrum counts from the sample's Fermi level, and so lies several eV lower, so it's the distances between the lines here, the substrate's included, that compare with one. A shift is this line less the other, so that a positive one is a higher binding energy. Its initial-state part is the change in the depth of the shell's Kohn–Sham level without a hole, and its final-state part is the rest, which is negative where the hole is better screened. Satellites, multiplets and vibrations are left out.", "method": "Plane-wave PAW DFT in VASP 6.6.1, in r²SCAN, HSE06 and PBEsol, all on that one structure, with a cutoff of 450 eV, real-space projectors, Gaussian smearing of 0.05 eV, the Γ point, and the Coulomb kernel cut off across the vacuum. The PAW files are O, Si_GW, H, C and N_GW. Each energy is the difference of two self-consistent total energies, with and without the hole (ΔSCF). The hole is spherical and has no spin, and the rest of the core is frozen. The runs have no spin. The electron leaves the slab. Our own classical correction turns the thin slab, with a hole in every cell, into a thick solid with one hole. It treats the hole as a charge in a layered dielectric (after Komsa and Pasquarello, Phys. Rev. Lett. 110, 095505, 2013), whose permittivity is the slab's own answer to a field in r²SCAN. With a hole the bands' fillings are held, with few or no empty bands, so VASP's warnings of too few bands and of their order are expected. The energy is minimised until a step gains under 3 meV, or for at most 16 steps (twice, if those still gain over 30), in PBEsol from the ground state's orbitals, and then in each other functional from the last one's. That aims at the state which grows out of the ground state, though where the hole pulls an empty level down, electrons can drift into it. Charges are Bader's, from critic2, and count the hole's own. They're only a rough guide to a shift, since a hole makes its atom's basin swell, and the border between two atoms of one element moves easily. So a species' gain of Bader electrons overstates what the hole draws from the slab, most of all where its atom is bonded to the surface. A bond here is a distance within about 0.4 Å of the sum of two covalent radii.", "scale": "The calculation gives only differences, so each functional is made to match one measured line of each element, which no shift depends on: Si 2p3/2 at 107.1 eV in SiH4 gas (our estimate from the 107.3 eV that Ozaki et al., 2016 give for Si 2p, which we take for the doublet's centre); N 1s at 405.52 eV in NH3 gas (as given by Jana and Herbert, 2023); C 1s at 290.84 eV in CH4 gas (as given by Wang and Chong, 2025); O 1s at 539.9 eV in H2O gas (as given by Ozaki et al., 2016).", "known_errors": "Our lab check was on OH, water and small molecules on oxides, half of them on TiO₂. r²SCAN missed 14 measured shifts between two lines of one element in one sample by 0.30 eV on average, or 11% of their mean size (HSE06 by 0.31 eV and PBEsol by 0.29 eV), and by 1.1 at most, and had the right sign in 14 of the 14 of 0.2 eV or more. It missed 4 distances between lines of unlike elements by 0.34 eV on average, or 0.16% (HSE06 by 0.26 eV and PBEsol by 0.53 eV), and by 0.5 at most. That met our own marks. It had no case like this one, with such a species on this sort of substrate, so these values' errors may be larger. On the molecules by which we chose the PAW files, r²SCAN's shifts differed on average from those of all-electron PySCF, whose whole core relaxes, by 0.18 eV for Si (7%; 6 molecules; 0.11 eV in the final-state part alone), 0.04 eV for N (1%; 8 molecules; 0.02 eV in the final-state part alone), 0.05 eV for C (1%; 10 molecules; 0.03 eV in the final-state part alone) and 0.03 eV for O (2%; 8 molecules; 0.05 eV in the final-state part alone). In tests on a few insulators and semiconductors, a line moved by 0.03 eV on average and 0.16 at most with the holes twice as far apart, at the same coverage (21 holes, in PBEsol); by 0.03 eV on average and 0.10 at most with a thicker slab (9 holes, in PBEsol); by 0.01 eV on average and 0.08 at most with a finer k-mesh (15 holes, in PBEsol); by 0.03 eV on average and 0.13 at most with a cutoff of 600 eV and exact projectors (9 holes, in r²SCAN). Between our thin slabs of one compound, the distance of the substrate's own lines from each other varies by up to about 0.4 eV (0.7 in SrTiO₃). No shift of a surface species from a free molecule was checked against measurements, and such a one also has the error of the face's vacuum level. The lines are for this coverage, and include the field of the species in the other cells. In three PBEsol tests outside metals, a quarter of the coverage moved a line by 0.14 to 0.37 eV, or 14 to 27% of the species' change to the vacuum level. A line also depends on its structure: bonds 0.02 Å shorter moved one molecule's Hf 4f by 0.22 eV.", "substrate": {"about": "Its own lines are of a hole on one atom near the clean slab's middle, which is only 5 Å under its outermost atoms, moved by their initial-state shifts to the mean of that element's atoms there.", "binding_energy_eV": {"Si 2p3/2": {"r²SCAN": 108.81, "HSE06": 108.85, "PBEsol": 108.57}, "O 1s": {"r²SCAN": 538.17, "HSE06": 538.16, "PBEsol": 538.18}}, "standard_deviation_of_those_atoms'_levels_in_r²SCAN_eV": {"Si": 0.18, "O": 0.16}, "electronic_permittivity_in_the_slab's_middle_in_r²SCAN": 2.3, "change_of_the_vacuum_level_from_the_clean_face's_in_r²SCAN_eV": -1.33}, "lines": [{"line": "Si 2p3/2", "atom": "Si1", "which_is": "Si in SiH2(NHtBu)2, bonded to 2 H and 2 N", "atoms_like_it_with_itself": 1, "bond_lengths_ang": {"H": [1.47, 1.47], "N": [1.72, 1.86]}, "height_over_the_clean_face's_outermost_heavy_atom_ang": 0.7, "binding_energy_eV": {"r²SCAN": 107.81, "HSE06": 107.88, "PBEsol": 107.69}, "shifts": [{"from": "the substrate's own line", "eV": {"r²SCAN": -1.0, "HSE06": -0.97, "PBEsol": -0.88}, "initial-state_part_in_r²SCAN_eV": -0.59, "final-state_part_in_r²SCAN_eV": -0.41}, {"from": "free SiH2(NHtBu)2's Si bonded to 2 H and 2 N", "eV": {"r²SCAN": 1.54, "HSE06": 1.57, "PBEsol": 1.48}, "initial-state_part_in_r²SCAN_eV": 2.3, "final-state_part_in_r²SCAN_eV": -0.76}], "in_r²SCAN": {"bader_charge_without_and_with_the_hole_e": [2.82, 2.33], "species'_gain_of_bader_electrons_with_the_hole": 0.11, "correction_for_the_hole's_images_already_included_eV": 2.43}}, {"line": "N 1s", "atom": "N2", "which_is": "N in SiH2(NHtBu)2, bonded to H, C and Si, and to Si of the surface", "atoms_like_it_with_itself": 1, "bond_lengths_ang": {"H": [1.02], "C": [1.55], "Si": [1.86], "surface Si": [1.94]}, "height_over_the_clean_face's_outermost_heavy_atom_ang": 0.4, "binding_energy_eV": {"r²SCAN": 405.97, "HSE06": 406.06, "PBEsol": 405.98}, "shifts": [{"from": "free SiH2(NHtBu)2's N bonded to H, C and Si", "eV": {"r²SCAN": 2.4, "HSE06": 2.49, "PBEsol": 2.3}, "initial-state_part_in_r²SCAN_eV": 3.42, "final-state_part_in_r²SCAN_eV": -1.02}], "in_r²SCAN": {"bader_charge_without_and_with_the_hole_e": [-1.6, -1.45], "species'_gain_of_bader_electrons_with_the_hole": 0.15, "correction_for_the_hole's_images_already_included_eV": 2.39}}, {"line": "C 1s", "atom": "C3", "which_is": "C in SiH2(NHtBu)2, bonded to N and 3 C", "atoms_like_it_with_itself": 2, "bond_lengths_ang": {"N": [1.49], "C": [1.53, 1.53, 1.53]}, "height_over_the_clean_face's_outermost_heavy_atom_ang": 2.5, "binding_energy_eV": {"r²SCAN": 292.43, "HSE06": 292.51, "PBEsol": 292.47}, "shifts": [{"from": "free SiH2(NHtBu)2's C bonded to N and 3 C", "eV": {"r²SCAN": 1.02, "HSE06": 1.04, "PBEsol": 0.96}, "initial-state_part_in_r²SCAN_eV": 1.61, "final-state_part_in_r²SCAN_eV": -0.59}], "in_r²SCAN": {"bader_charge_without_and_with_the_hole_e": [0.4, -0.7], "species'_gain_of_bader_electrons_with_the_hole": 0.09, "range_of_the_like_atoms'_initial-state_shifts_from_this_one_eV": [0.0, 0.3], "correction_for_the_hole's_images_already_included_eV": 2.57}}, {"line": "N 1s", "atom": "N4", "which_is": "N in SiH2(NHtBu)2, bonded to H, C and Si", "atoms_like_it_with_itself": 1, "bond_lengths_ang": {"H": [1.02], "C": [1.49], "Si": [1.72]}, "hydrogen_bonds": ["accepted from O, 1.90 Å from the H", "donated to O, 2.26 Å from the H"], "height_over_the_clean_face's_outermost_heavy_atom_ang": 1.2, "binding_energy_eV": {"r²SCAN": 404.73, "HSE06": 404.77, "PBEsol": 404.8}, "shifts": [{"from": "free SiH2(NHtBu)2's N bonded to H, C and Si", "eV": {"r²SCAN": 1.18, "HSE06": 1.23, "PBEsol": 1.15}, "initial-state_part_in_r²SCAN_eV": 2.0, "final-state_part_in_r²SCAN_eV": -0.82}], "in_r²SCAN": {"bader_charge_without_and_with_the_hole_e": [-1.59, -1.38], "species'_gain_of_bader_electrons_with_the_hole": 0.12, "correction_for_the_hole's_images_already_included_eV": 2.46}}, {"line": "C 1s", "atom": "C5", "which_is": "C in SiH2(NHtBu)2, bonded to 3 H and C", "atoms_like_it_with_itself": 6, "bond_lengths_ang": {"H": [1.09, 1.09, 1.09], "C": [1.52]}, "height_over_the_clean_face's_outermost_heavy_atom_ang": 0.8, "binding_energy_eV": {"r²SCAN": 290.83, "HSE06": 290.86, "PBEsol": 290.77}, "shifts": [{"from": "free SiH2(NHtBu)2's C bonded to 3 H and C", "eV": {"r²SCAN": 0.67, "HSE06": 0.68, "PBEsol": 0.59}, "initial-state_part_in_r²SCAN_eV": 1.39, "final-state_part_in_r²SCAN_eV": -0.72}], "in_r²SCAN": {"bader_charge_without_and_with_the_hole_e": [0.0, -1.12], "species'_gain_of_bader_electrons_with_the_hole": 0.08, "range_of_the_like_atoms'_initial-state_shifts_from_this_one_eV": [-0.32, 0.39], "correction_for_the_hole's_images_already_included_eV": 2.42}}, {"line": "Si 2p3/2", "atom": "Si6", "which_is": "surface Si bonded to 4 O, and to N of the species", "atoms_like_it_with_itself": 1, "bond_lengths_ang": {"O": [1.69, 1.73, 1.73, 1.77], "species N": [1.94]}, "height_over_the_clean_face's_outermost_heavy_atom_ang": -1.4, "binding_energy_eV": {"r²SCAN": 109.19, "HSE06": 109.27, "PBEsol": 108.93}, "shifts": [{"from": "the substrate's own line", "eV": {"r²SCAN": 0.38, "HSE06": 0.42, "PBEsol": 0.35}, "initial-state_part_in_r²SCAN_eV": 0.82, "final-state_part_in_r²SCAN_eV": -0.44}], "in_r²SCAN": {"bader_charge_without_and_with_the_hole_e": [3.2, 3.24], "correction_for_the_hole's_images_already_included_eV": 2.28}}], "agreement_of_the_functionals": {"shifts_whose_sign_they_agree_on": 7, "shifts_whose_sign_they_disagree_on": 0, "their_mean_span": "0.10 eV, or 9% of the shifts' mean size"}, "clean_face's_top_atoms'_binding_energies_in_r²SCAN_eV": ["Si bonded to 4 O, 1.1 Å deep: 109.34"], "structure": {"about": "In Å, with z along the outward normal. The atoms with lines are numbered, and the rest of the species and the slab's nearest atoms follow.", "cell_ang": [[12.048, 0.0, 0.0], [-0.184, 12.041, 0.0], [0.0, 0.0, 25.0]], "atoms": ["Si1 0.00 0.00 0.00", "N2 -1.10 -1.47 -0.32", "C3 -1.26 1.85 1.81", "N4 -0.84 1.43 0.45", "C5 0.77 -3.09 0.09", "Si6 -1.72 -1.39 -2.15", "H 0.75 0.19 -1.25", "H 0.90 -0.36 1.11", "C -0.07 1.79 2.76", "C -1.75 3.30 1.72", "C -2.39 0.96 2.32", "H -0.35 2.20 3.73", "H 0.27 0.76 2.93", "H 0.77 2.37 2.37", "H -2.60 3.38 1.05", "H -2.06 3.64 2.71", "H -0.96 3.95 1.36", "H -2.76 1.30 3.29", "H -2.06 -0.07 2.43", "H -3.23 0.98 1.62", "H -1.57 1.66 -0.22", "C -1.61 -3.93 -0.05", "C -0.69 -2.78 0.39", "C -0.89 -2.58 1.89", "H -2.66 -3.68 0.13", "H -1.49 -4.18 -1.10", "H -1.36 -4.81 0.55", "H 0.96 -3.07 -0.98", "H 1.44 -2.39 0.58", "H 1.00 -4.09 0.46", "H -1.94 -2.41 2.13", "H -0.30 -1.75 2.29", "H -0.58 -3.49 2.41", "H -1.98 -1.19 0.13", "O -0.80 -0.39 -3.16", "O -0.76 -2.74 -2.65", "O -3.26 -2.18 -2.08", "O -2.46 0.12 -1.61", "H 0.35 2.74 -0.26", "O -3.50 2.43 -1.38", "O 1.36 -4.39 -3.16", "O 1.13 -6.07 -1.26", "O 0.92 3.46 -0.60", "Si 0.39 -3.20 -3.71", "O -3.11 -0.86 -4.63", "Si 2.28 -5.33 -2.21", "O -1.39 4.28 -1.49", "O -3.79 5.04 -1.05", "Si -3.80 0.91 -2.00", "O 3.53 -4.33 -1.71", "Si -2.94 3.92 -1.87", "Si -0.70 0.35 -4.56", "Si -4.87 -1.80 -2.28", "Si 0.23 4.51 -1.62", "O 1.40 -2.00 -4.12", "O -2.90 -3.49 -4.51", "O -4.99 -0.25 -1.72", "O 0.66 1.23 -4.68"]}, "run_times": ["the ground state of a slab in VASP, in PBEsol and then r²SCAN and then HSE06, with its answer to a field (128 atoms): 1,504 s on 16 vCPUs (Intel Xeon).", "a core hole of a slab in VASP, in PBEsol and then r²SCAN and then HSE06, 6 runs (128 atoms): 560 to 756 s each on 16 vCPUs (AMD EPYC, Intel Xeon)."]}